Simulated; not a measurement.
{"series": "Responses to fields and strains: Fluorite oxides with 4 Ti on cation sites, in a cell of 32 formula units, as a (111) film at 0% strain", "what_changes": "the host", "about": "These values are gathered from the members' own records, and the series may have further members that aren't given here. A pair of members is compared in the methods that have both. The methods disagree on it if two put it in opposite orders, each by more than any stated margin, and it's otherwise too close to tell if one is within that margin. Signs are counted likewise. A percentage is null where the mean size is within the margin. Agreement between methods doesn't show that they're right.", "quantities": [{"quantity": "the polar phase's static permittivity normal to the film", "methods_and_checks": ["DFT, for one domain at 0 K, from structures that the learned potential PET-MAD proposed. Each functional has its own relaxations. Against measurements, the static permittivity of stress-free cells in r²SCAN+rVV10 had errors of −31 to +145% (8 values) in HfO2 and its alloys and −11 to +27% (6 values) in ZrO2 and its alloys."], "members": [{"member": "Hf0.5Zr0.5O2", "r²SCAN+rVV10": 26.7, "r²SCAN": 28.2, "PBEsol": 28.1, "LDA": 26.1}, {"member": "HfO2", "r²SCAN+rVV10": 24.9, "r²SCAN": 25.9, "PBEsol": 26.4, "LDA": 24.5}, {"member": "ZrO2", "r²SCAN+rVV10": 29.3, "r²SCAN": 33.2, "PBEsol": 30.4, "LDA": 28.1}], "agreement": {"margin": 0.3, "all methods": {"on_each_member's_sign": {"agree": 3, "disagree": 0}, "on_each_pair's_order": {"agree": 3, "disagree": 0}}, "r²SCAN against r²SCAN+rVV10": {"on_each_member's_sign": {"agree": 3, "disagree": 0}, "on_each_pair's_order": {"agree": 3, "disagree": 0}, "mean_difference": 2.13, "mean_absolute_difference_as_percent_of_the_mean_size": 7.9, "mean_absolute_difference_in_changes_between_members_as_percent_of_their_mean_size": 65.9}, "PBEsol against r²SCAN+rVV10": {"on_each_member's_sign": {"agree": 3, "disagree": 0}, "on_each_pair's_order": {"agree": 3, "disagree": 0}, "mean_difference": 1.33, "mean_absolute_difference_as_percent_of_the_mean_size": 4.9, "mean_absolute_difference_in_changes_between_members_as_percent_of_their_mean_size": 9.1}, "LDA against r²SCAN+rVV10": {"on_each_member's_sign": {"agree": 3, "disagree": 0}, "on_each_pair's_order": {"agree": 3, "disagree": 0}, "mean_difference": -0.733, "mean_absolute_difference_as_percent_of_the_mean_size": 2.7, "mean_absolute_difference_in_changes_between_members_as_percent_of_their_mean_size": 18.2}}}, {"quantity": "the polar phase's e33, in C/m²", "methods_and_checks": ["DFT, for one domain at 0 K, from structures that the learned potential PET-MAD proposed. Each functional has its own relaxations. Signs are for an axis along the polarisation, as counted from the fluorite structure. This quantity wasn't checked against measurements in HfO2 or ZrO2."], "members": [{"member": "Hf0.5Zr0.5O2", "r²SCAN+rVV10": -2.26, "r²SCAN": -2.27, "PBEsol": -2.08, "LDA": -1.88}, {"member": "HfO2", "r²SCAN+rVV10": -1.88, "r²SCAN": -2.15, "PBEsol": -1.79, "LDA": -1.6}, {"member": "ZrO2", "r²SCAN+rVV10": -2.9, "r²SCAN": -2.65, "PBEsol": -2.56, "LDA": -2.2}], "agreement": {"margin": 0.015, "all methods": {"on_each_member's_sign": {"agree": 3, "disagree": 0}, "on_each_pair's_order": {"agree": 3, "disagree": 0}}, "r²SCAN against r²SCAN+rVV10": {"on_each_member's_sign": {"agree": 3, "disagree": 0}, "on_each_pair's_order": {"agree": 3, "disagree": 0}, "mean_difference": -0.01, "mean_absolute_difference_as_percent_of_the_mean_size": 7.5, "mean_absolute_difference_in_changes_between_members_as_percent_of_their_mean_size": 51.0}, "PBEsol against r²SCAN+rVV10": {"on_each_member's_sign": {"agree": 3, "disagree": 0}, "on_each_pair's_order": {"agree": 3, "disagree": 0}, "mean_difference": 0.203, "mean_absolute_difference_as_percent_of_the_mean_size": 8.7, "mean_absolute_difference_in_changes_between_members_as_percent_of_their_mean_size": 24.5}, "LDA against r²SCAN+rVV10": {"on_each_member's_sign": {"agree": 3, "disagree": 0}, "on_each_pair's_order": {"agree": 3, "disagree": 0}, "mean_difference": 0.453, "mean_absolute_difference_as_percent_of_the_mean_size": 19.3, "mean_absolute_difference_in_changes_between_members_as_percent_of_their_mean_size": 41.2}}}, {"quantity": "the polar phase's d33 with its plane clamped, in pm/V", "methods_and_checks": ["DFT, for one domain at 0 K, from structures that the learned potential PET-MAD proposed. Each functional has its own relaxations. Signs are for an axis along the polarisation, as counted from the fluorite structure. This quantity wasn't checked against measurements in HfO2 or ZrO2."], "members": [{"member": "Hf0.5Zr0.5O2", "r²SCAN+rVV10": -3.86, "r²SCAN": -5.2, "PBEsol": -3.52, "LDA": -2.14}, {"member": "HfO2", "r²SCAN+rVV10": -2.86, "r²SCAN": -4.26, "PBEsol": -2.75, "LDA": -1.49}, {"member": "ZrO2", "r²SCAN+rVV10": -4.82, "r²SCAN": -6.93, "PBEsol": -4.08, "LDA": -2.34}], "agreement": {"margin": 0.05, "all methods": {"on_each_member's_sign": {"agree": 3, "disagree": 0}, "on_each_pair's_order": {"agree": 3, "disagree": 0}}, "r²SCAN against r²SCAN+rVV10": {"on_each_member's_sign": {"agree": 3, "disagree": 0}, "on_each_pair's_order": {"agree": 3, "disagree": 0}, "mean_difference": -1.62, "mean_absolute_difference_as_percent_of_the_mean_size": 42.0, "mean_absolute_difference_in_changes_between_members_as_percent_of_their_mean_size": 39.3}, "PBEsol against r²SCAN+rVV10": {"on_each_member's_sign": {"agree": 3, "disagree": 0}, "on_each_pair's_order": {"agree": 3, "disagree": 0}, "mean_difference": 0.397, "mean_absolute_difference_as_percent_of_the_mean_size": 10.3, "mean_absolute_difference_in_changes_between_members_as_percent_of_their_mean_size": 32.1}, "LDA against r²SCAN+rVV10": {"on_each_member's_sign": {"agree": 3, "disagree": 0}, "on_each_pair's_order": {"agree": 3, "disagree": 0}, "mean_difference": 1.86, "mean_absolute_difference_as_percent_of_the_mean_size": 48.3, "mean_absolute_difference_in_changes_between_members_as_percent_of_their_mean_size": 56.6}}}, {"quantity": "the tetragonal phase's static permittivity normal to the film, with its fourfold axis at about 55° to the film's normal", "methods_and_checks": ["DFT, for one domain at 0 K, from structures that the learned potential PET-MAD proposed. Each functional has its own relaxations. Against measurements, the static permittivity of stress-free cells in r²SCAN+rVV10 had errors of −31 to +145% (8 values) in HfO2 and its alloys and −11 to +27% (6 values) in ZrO2 and its alloys."], "members": [{"member": "Hf0.5Zr0.5O2", "note": "In every method the tetragonal cell has distorted with the cell's own period, and only 50 to 57% of the Hf and Zr that could have eight bonds keep them. That can halve its permittivity.", "r²SCAN+rVV10": 63.4, "PBEsol": 97.9, "LDA": 83.9}, {"member": "HfO2", "note": "In every method the tetragonal cell has distorted with the cell's own period, and only 32 to 43% of the Hf and Zr that could have eight bonds keep them. That can halve its permittivity.", "r²SCAN+rVV10": 30.6, "r²SCAN": 31.4, "PBEsol": 32.4, "LDA": 31.1}, {"member": "ZrO2", "note": "In r²SCAN+rVV10, r²SCAN and PBEsol the tetragonal cell has distorted with the cell's own period, and only 68 to 79% of the Hf and Zr that could have eight bonds keep them. That can halve its permittivity.", "r²SCAN+rVV10": 49.1, "r²SCAN": 57.8, "PBEsol": 54.3, "LDA": 46.8}], "agreement": {"margin": 0.6, "all methods": {"on_each_member's_sign": {"agree": 3, "disagree": 0}, "on_each_pair's_order": {"agree": 3, "disagree": 0}}, "PBEsol against r²SCAN+rVV10": {"on_each_member's_sign": {"agree": 3, "disagree": 0}, "on_each_pair's_order": {"agree": 3, "disagree": 0}, "mean_difference": 13.8, "mean_absolute_difference_as_percent_of_the_mean_size": 29.0, "mean_absolute_difference_in_changes_between_members_as_percent_of_their_mean_size": 99.7}, "LDA against r²SCAN+rVV10": {"on_each_member's_sign": {"agree": 3, "disagree": 0}, "on_each_pair's_order": {"agree": 3, "disagree": 0}, "mean_difference": 6.23, "mean_absolute_difference_as_percent_of_the_mean_size": 16.3, "mean_absolute_difference_in_changes_between_members_as_percent_of_their_mean_size": 69.5}, "r²SCAN against r²SCAN+rVV10": {"on_each_member's_sign": {"agree": 2, "disagree": 0}, "on_each_pair's_order": {"agree": 1, "disagree": 0}, "mean_difference": 4.75, "mean_absolute_difference_as_percent_of_the_mean_size": 11.9, "mean_absolute_difference_in_changes_between_members_as_percent_of_their_mean_size": 42.7}}}, {"quantity": "the monoclinic phase's static permittivity normal to the film, with its long axis (when stress-free) at about 55° to the film's normal, its twofold axis at about 55° to the film's normal and the normal within its acute angle", "methods_and_checks": ["DFT, for one domain at 0 K, from structures that the learned potential PET-MAD proposed. Each functional has its own relaxations. Against measurements, the static permittivity of stress-free cells in r²SCAN+rVV10 had errors of −31 to +145% (8 values) in HfO2 and its alloys and −11 to +27% (6 values) in ZrO2 and its alloys."], "members": [{"member": "Hf0.5Zr0.5O2", "note": "In r²SCAN+rVV10, r²SCAN and PBEsol the monoclinic cell lies 25 to 28% of the way from the pure phase to the polar phase, so its permittivity can be far from an undistorted one's.", "r²SCAN+rVV10": 25.4, "r²SCAN": 26.0, "PBEsol": 26.5, "LDA": 25.5}, {"member": "HfO2", "note": "In r²SCAN+rVV10 and r²SCAN the monoclinic cell lies 27% of the way from the pure phase to the polar phase, so its permittivity can be far from an undistorted one's.", "r²SCAN+rVV10": 24.7, "r²SCAN": 25.6, "PBEsol": 26.2, "LDA": 25.0}, {"member": "ZrO2", "note": "In every method the monoclinic cell lies 27 to 34% of the way from the pure phase to the polar phase or the tetragonal phase, so its permittivity can be far from an undistorted one's.", "r²SCAN+rVV10": 27.9, "r²SCAN": 28.4, "PBEsol": 28.4, "LDA": 27.3}], "agreement": {"margin": 0.3, "all methods": {"on_each_member's_sign": {"agree": 3, "disagree": 0}, "on_each_pair's_order": {"agree": 2, "disagree": 0, "too_close_to_tell": 1}}, "r²SCAN against r²SCAN+rVV10": {"on_each_member's_sign": {"agree": 3, "disagree": 0}, "on_each_pair's_order": {"agree": 3, "disagree": 0}, "mean_difference": 0.667, "mean_absolute_difference_as_percent_of_the_mean_size": 2.6, "mean_absolute_difference_in_changes_between_members_as_percent_of_their_mean_size": 12.5}, "PBEsol against r²SCAN+rVV10": {"on_each_member's_sign": {"agree": 3, "disagree": 0}, "on_each_pair's_order": {"agree": 2, "disagree": 0, "too_close_to_tell": 1}, "mean_difference": 1.03, "mean_absolute_difference_as_percent_of_the_mean_size": 4.0, "mean_absolute_difference_in_changes_between_members_as_percent_of_their_mean_size": 31.3}, "LDA against r²SCAN+rVV10": {"on_each_member's_sign": {"agree": 3, "disagree": 0}, "on_each_pair's_order": {"agree": 3, "disagree": 0}, "mean_difference": -0.0667, "mean_absolute_difference_as_percent_of_the_mean_size": 1.3, "mean_absolute_difference_in_changes_between_members_as_percent_of_their_mean_size": 28.1}}}]}